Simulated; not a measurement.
{"formula": "FeTiO4", "space_group": "I-4m2", "property": "plasma frequency and Fermi velocity", "method": {"name": "r²SCAN+U (U = 2.5 eV on Fe and 1.4 eV on Ti)", "program": "The DFT code and BoltzTraP2 26.3.1", "known_error": "In our tests on 28 metals, its plasma frequencies missed the measured ones by 13% in the median and were mostly too high, most of all in the magnets Fe and FeSn, at 1.7 and 2.6 times the measured."}, "notes": ["BoltzTraP2 interpolated the bands from 1107 irreducible k-points. The sums over the Fermi surface are at 300 K, without spin–orbit coupling, averaged over magnetic domains. The plasma frequency is Drude's, unscreened. All electrons are taken to have one mean free path λ, which isn't calculated. Correlations that make electrons heavier are left out.", "These figures depend on the U, and this method can leave a real Mott insulator metallic.", "These are the figures of the magnetic order that is given, and can change much with that order.", "The remaining notes are on the crystal's structure and ground state.", "r²SCAN+U can choose the wrong magnetic order, or give one to a crystal that really has none."], "caution": "Some of these results are doubtful; see the notes after them.", "values": {"plasma_frequency_eV": 1.93, "rms_fermi_velocity_1e5_m_per_s": 5.23, "resistivity_times_mean_free_path_1e-16_ohm_m2": 68.6, "lowest_plasma_frequency_eV": 0.08, "highest_plasma_frequency_eV": 2.37, "resistivity_times_mean_free_path_along_best_axis_1e-16_ohm_m2": 45.8, "resistivity_times_mean_free_path_along_worst_axis_1e-16_ohm_m2": null, "spin_polarisation_of_current_percent": 100}, "structure": {"cell": {"a": 3.788, "c": 9.371}, "sites": [["Fe", "2a", 0, 0, 0], ["Ti", "2c", 0, 0.5, 0.25], ["O", "4e", 0, 0, 0.2049], ["O", "4f", 0, 0.5, 0.0392]], "relaxed_in": "r²SCAN+U (U = 2.5 eV on Fe and 1.4 eV on Ti)", "starting_structure": "a calculated one from the Alexandria database"}, "ground_state": {"method": "r²SCAN+U", "program": "dft", "energy_above_hull_meV_per_atom": 131, "magnetic_order": "ferromagnetic", "kind_of_order_is_decided_in_this_method": false}, "notes_on_the_results": {"notes": ["The plasma frequency is 2.37 eV in the ab plane and 0.08 along c, with a root mean square of 1.93.", "The resistivity times λ is 45.8 × 10⁻¹⁶ Ω m² in the ab plane and 37000 along c, with a harmonic mean of 68.6. A product of over 999 isn't given as a value, since it is only rough, and the k-mesh's noise can make it far too low.", "The mean plasma frequency is 1.93 eV for the majority spin and 0.00 eV for the minority spin, which add in squares. In these sums the two spins have 0.06 and 0.00 states per eV and atom. With one relaxation time, the current's spin polarisation is 100%, in favour of the majority spin.", "A plasma frequency under 0.2 eV may be mostly the k-mesh's noise.", "The remaining notes are on the crystal's structure and ground state.", "The magnetic order is undecided, since the lowest states are too close to rank with confidence.", "A distortion to a lower symmetry shifts atoms by up to 0.06 Å, which is averaged out in the structure that is given.", "The crystal comes out as a metal with its U, which suits insulators: a U favours moments, and an order of charges or orbitals that would open a gap can be missed."]}, "run_times": {"this_property": ["r²SCAN+U single point with band energies, 6 runs (12 atoms, 768 k-points, spin-polarised): from 48 s (bands at 164 k-points) to 66 s (bands at 320 k-points) on 16 vCPUs (AMD EPYC), summing to 5.9 min.", "BoltzTraP2, band interpolation and Boltzmann transport, 3 runs (12 atoms, 4 bands): from 3 s (164 irreducible k-points) to 5 s (1,107 irreducible k-points) on 4 vCPUs (AMD EPYC), summing to 11 s.", "Together these used 95 vCPU-minutes."]}}